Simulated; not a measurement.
{"formula": "BaSnO3", "space_group": "Pm-3m", "property": "the gap and the moments in HISS, a hybrid with two range separations", "method": {"name": "a middle-range hybrid, starting from the crystal as relaxed in r²SCAN", "program": "dft", "run_in": "HISS", "in_general": "HISS has exact exchange only at middle range (Lucero et al., 2012). Spin–orbit coupling and zero-point motion are left out. Allowing for those, in our tests it usually beat HSE06 in main-group semiconductors above 1.5 eV (tetrahedral ones mostly within 0.3), copper and silver halides, and wide-gap ionic crystals, though there it stays too narrow. Narrower gaps were too wide, and transition-metal oxides' by up to 3 eV. The DFT code gives the levels and the moments, and our own scripts find the band edges among them.", "caveats": ["The authors of HISS fitted its three parameters partly to the band gaps of a small set of solids, and this crystal may have been among them."]}, "notes": ["The DFT code calculated the crystal as relaxed in r²SCAN, with no atom moved, in HISS, which has exact exchange only at middle range, on PBE: at most 36%, where two electrons are 0.8 Å apart, and none where they meet or are far apart."], "values": {"band_gap_by_HISS_in_eV": 3.6, "excess_of_the_least_direct_gap_over_the_band_gap_by_HISS_in_eV": 0.41}, "structure": {"cell": {"a": 4.131}, "sites": [["Ba", "1a", 0, 0, 0], ["Sn", "1b", 0.5, 0.5, 0.5], ["O", "3c", 0, 0.5, 0.5]], "relaxed_in": "r²SCAN", "starting_structure": "a measured one from the Crystallography Open Database"}, "notes_on_the_results": {"notes": ["Band gap (HISS): 3.60 eV, indirect, from R to Γ. The least direct gap is 4.01 eV, at Γ. r²SCAN's own gap is 1.56 eV, and its least direct gap is 2.04 eV."]}, "run_times": {"this_calculation": ["HISS single point (5 atoms, 128 k-points): 8 s on 16 vCPUs (Intel Xeon)."]}}